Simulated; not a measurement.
{"formula": "TiVO3", "space_group": "R-3", "property": "shifts of the vibrations at Γ with pressure", "method": {"name": "harmonic modes at Γ, from force constants by displacements in r²SCAN+U, in cells with 2% less and more volume, with the shape and atoms relaxed, in the same magnetic order", "program": "The DFT code, with our own scripts for the modes and their slopes", "known_error": "We haven't tested a magnet's slopes against measurement, but in 14 insulators without moments, half of 62 measured slopes, all under 10 cm⁻¹ per GPa, were met within 0.4."}, "notes": ["A Grüneisen parameter is −d ln ν/d ln V, and a slope is that times the frequency over the bulk modulus, both at zero pressure and 0 K.", "Polar modes are taken at their transverse frequencies.", "In our tests, two codes' Grüneisen parameters differed by up to 0.15 for lines above 170 cm⁻¹, and mostly by up to 0.4 for those from 90 to 150, and none under 90 was compared.", "The remaining notes are on the crystal's structure and ground state.", "In our tests on oxides, the gap in r²SCAN with a U missed measured ones by 0.5 eV on average, and was about as often too wide as too narrow.", "r²SCAN+U can choose the wrong magnetic order, or give one to a crystal that really has none."], "structure": {"cell": {"a": 5.081, "c": 14.081}, "sites": [["Ti", "6c", 0, 0, 0.1466], ["V", "6c", 0, 0, 0.3465], ["O", "18f", 0.0177, 0.3162, 0.7542]], "relaxed_in": "r²SCAN+U (U = 1.4 eV on Ti and 1 eV on V)", "starting_structure": "a calculated one from the Materials Project"}, "values": {"highest_mode_slope_cm-1_per_GPa": 1.8, "highest_mode_gruneisen_parameter": 0.54, "least_gruneisen_parameter_of_modes_from_50_cm-1": 0.47, "modes": [{"frequency_cm-1": 210, "symmetry": "Ag", "allowed_in": "Raman", "gruneisen_parameter": 0.76, "slope_cm-1_per_GPa": 0.8, "kinetic_energy_and_motion": "Ti 91%"}, {"frequency_cm-1": 240, "symmetry": "Eg", "allowed_in": "Raman", "gruneisen_parameter": 0.65, "slope_cm-1_per_GPa": 0.8, "kinetic_energy_and_motion": "V 71%, O 20%"}, {"frequency_cm-1": 245, "symmetry": "Ag", "allowed_in": "Raman", "gruneisen_parameter": 0.47, "slope_cm-1_per_GPa": 0.6, "kinetic_energy_and_motion": "V 81%"}, {"frequency_cm-1": 263, "symmetry": "Eu", "allowed_in": "infrared", "gruneisen_parameter": 1.63, "slope_cm-1_per_GPa": 2.3, "kinetic_energy_and_motion": "Ti 54%, V 40%"}, {"frequency_cm-1": 297, "symmetry": "Eg", "allowed_in": "Raman", "gruneisen_parameter": 1.01, "slope_cm-1_per_GPa": 1.6, "kinetic_energy_and_motion": "O 76%"}, {"frequency_cm-1": 337, "symmetry": "Au", "allowed_in": "infrared", "gruneisen_parameter": 0.69, "slope_cm-1_per_GPa": 1.2, "kinetic_energy_and_motion": "O 83%, V 16%"}, {"frequency_cm-1": 338, "symmetry": "Eu", "allowed_in": "infrared", "gruneisen_parameter": 1.65, "slope_cm-1_per_GPa": 3.0, "kinetic_energy_and_motion": "O 83%; stretches Ti–O"}, {"frequency_cm-1": 357, "symmetry": "Eg", "allowed_in": "Raman", "gruneisen_parameter": 1.37, "slope_cm-1_per_GPa": 2.6, "kinetic_energy_and_motion": "Ti 50%, O 34%, V 16%"}, {"frequency_cm-1": 366, "symmetry": "Au", "allowed_in": "infrared", "gruneisen_parameter": 1.36, "slope_cm-1_per_GPa": 2.6, "kinetic_energy_and_motion": "V 49%, Ti 36%"}, {"frequency_cm-1": 380, "symmetry": "Ag", "allowed_in": "Raman", "gruneisen_parameter": 1.16, "slope_cm-1_per_GPa": 2.3, "kinetic_energy_and_motion": "O 93%"}, {"frequency_cm-1": 430, "symmetry": "Eu", "allowed_in": "infrared", "gruneisen_parameter": 1.64, "slope_cm-1_per_GPa": 3.8, "kinetic_energy_and_motion": "O 87%"}, {"frequency_cm-1": 463, "symmetry": "Ag", "allowed_in": "Raman", "gruneisen_parameter": 1.68, "slope_cm-1_per_GPa": 4.1, "kinetic_energy_and_motion": "O 95%; stretches Ti–O"}, {"frequency_cm-1": 464, "symmetry": "Eg", "allowed_in": "Raman", "gruneisen_parameter": 1.28, "slope_cm-1_per_GPa": 3.1, "kinetic_energy_and_motion": "O 80%, Ti 16%"}, {"frequency_cm-1": 475, "symmetry": "Au", "allowed_in": "infrared", "gruneisen_parameter": 1.7, "slope_cm-1_per_GPa": 4.3, "kinetic_energy_and_motion": "O 74%, Ti 26%; stretches Ti–O"}, {"frequency_cm-1": 570, "symmetry": "Eu", "allowed_in": "infrared", "gruneisen_parameter": 1.51, "slope_cm-1_per_GPa": 4.6, "kinetic_energy_and_motion": "O 92%; stretches Ti–O"}, {"frequency_cm-1": 602, "symmetry": "Eg", "allowed_in": "Raman", "gruneisen_parameter": 1.38, "slope_cm-1_per_GPa": 4.4, "kinetic_energy_and_motion": "O 89%; stretches Ti–O"}, {"frequency_cm-1": 624, "symmetry": "Ag", "allowed_in": "Raman", "gruneisen_parameter": 0.77, "slope_cm-1_per_GPa": 2.6, "kinetic_energy_and_motion": "O 99%; stretches Ti–O"}, {"frequency_cm-1": 633, "symmetry": "Au", "allowed_in": "infrared", "gruneisen_parameter": 0.54, "slope_cm-1_per_GPa": 1.8, "kinetic_energy_and_motion": "O 96%; stretches Ti–O"}], "bulk_modulus_GPa": 189, "percent_change_of_axes_for_1_percent_of_volume": {"a": 0.28, "c": 0.45}}, "ground_state": {"method": "r²SCAN+U", "program": "dft", "energy_above_hull_meV_per_atom": 0, "magnetic_order": "antiferromagnetic"}, "notes_on_the_results": {"notes": ["A separate calculation of its harmonic spectrum, by frozen waves, found no imaginary mode at its own wavevectors."]}, "run_times": {"this_property": ["r²SCAN+U relaxation in a fixed cell, 5 runs (20 atoms, 242 k-points, spin-polarised): from 17 s (3 steps) to 25 s (4 steps) on 16 vCPUs (AMD EPYC), summing to 1.7 min.", "r²SCAN+U finite-difference Γ-point phonons with their ground state, 3 runs (20 atoms, 108 k-points, spin-polarised): 3.1 to 3.4 min each on 16 vCPUs (AMD EPYC), summing to 9.6 min.", "Together these used 3.0 vCPU-hours."]}}